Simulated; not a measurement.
{"formula": "Sr2LaMoO6", "space_group": "C2/m", "property": "electric field gradients and quadrupole couplings", "method": {"name": "r²SCAN+U (U = 2.7 eV on Mo)", "program": "dft", "known_error": "In our tests on 74 crystals, none a known magnet or with a U, 83 quadrupole couplings lay typically 10% from the measured ones, but small ones can be far off, and in four salts with nearly degenerate d orbitals Fe's Mössbauer splittings were mostly 1.6 to 3 times too large."}, "notes": ["The gradients are for atoms at rest. Vzz is the tensor's principal value of largest size. A coupling is the size of eQVzz/h, for the isotope's tabulated quadrupole moment Q (Stone, IAEA, INDC(NDS)-0833, 2021). A site's number counts its element's sites in the structure's order.", "The gradients are those of the magnetic state, whose order, uneven filling of the orbitals or slight distortion can give a site a gradient or an asymmetry that the structure's symmetry forbids. Where it makes a site's atoms differ, the largest is given. An NQR line leaves out the hyperfine field of that order, which would split it.", "The remaining notes are on the crystal's structure and ground state.", "The gap in r²SCAN+U may be too narrow, but a U on Mo or W can also open a gap in a crystal that is really a metal.", "r²SCAN+U can choose the wrong magnetic order, or give one to a crystal that really has none.", "A U can give moments to a compound with one d electron that really has none, as it does the metal SrVO₃, and VO₂, whose ions really pair."], "caution": "Some of these results are doubtful; see the notes after them.", "structure": {"cell": {"a": 10.136, "b": 5.989, "c": 6.01, "beta": 124.53}, "sites": [["Sr", "4i", 0.2452, 0, 0.7202], ["La", "2a", 0, 0, 0], ["Mo", "2d", 0, 0.5, 0.5], ["O", "4i", 0.285, 0, 0.1799], ["O", "8j", 0.0621, 0.2646, 0.3349]], "relaxed_in": "r²SCAN+U (U = 2.7 eV on Mo)", "starting_structure": "a calculated one from the Alexandria database"}, "values": {"sites": {"Sr": {"Vzz_1e21_V_per_m2": -3.68, "asymmetry": 0.5, "isotope": "87Sr", "quadrupole_coupling_size_MHz": 27.1, "highest_NQR_line_MHz": 4.43}, "La": {"Vzz_1e21_V_per_m2": -11.9, "asymmetry": 0.69, "Vzz_axis": "at 43° to its shortest bond (to O)", "isotope": "139La", "quadrupole_coupling_size_MHz": 59.4, "highest_NQR_line_MHz": 12.1}, "Mo": {"Vzz_1e21_V_per_m2": 6.89, "asymmetry": 0.17, "isotope": "95Mo", "quadrupole_coupling_size_MHz": 3.66, "highest_NQR_line_MHz": 1.09}, "O1": {"Vzz_1e21_V_per_m2": -1.18, "asymmetry": 0.81, "isotope": "17O", "quadrupole_coupling_size_MHz": 0.729, "highest_NQR_line_MHz": 0.199}, "O2": {"Vzz_1e21_V_per_m2": 2.09, "asymmetry": 0.43, "isotope": "17O", "quadrupole_coupling_size_MHz": 1.3, "highest_NQR_line_MHz": 0.376}}}, "ground_state": {"method": "r²SCAN+U", "program": "dft", "energy_above_hull_meV_per_atom": 56, "magnetic_order": "antiferromagnetic"}, "notes_on_the_results": {"notes": ["Where the asymmetry is near 1, Vzz's sign and axis say little.", "The remaining notes are on the crystal's structure and ground state.", "Another structure of this formula, one built by analogy with a form of Sr₂GdMoO₆, in space group P2_1/c, lies 9 meV per atom below the crystal.", "The electrons with a U may settle in several states, and this is the lowest that a search found in this cell."]}, "run_times": {"this_property": ["r²SCAN+U single point with electric field gradients (20 atoms, 150 k-points, spin-polarised): 1.8 min on 16 vCPUs (AMD EPYC)."]}}